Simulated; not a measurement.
{"formula": "K3LiPb3O8", "space_group": "R-3m", "property": "spin–orbit splittings at the band edges", "method": {"name": "r²SCAN with spin–orbit coupling", "program": "dft", "known_error": "In our tests on 11 semiconductors with no atom heavier than tellurium, r²SCAN's split-off energies were typically 5% under the measured ones (in Carrier and Wei, arXiv:cond-mat/0403409), while its gaps are usually too narrow, and its spin splittings have had only one test against measurement (Sakano et al., arXiv:1205.3005)."}, "notes": ["The bands, and so the gap, were made self-consistent with spin–orbit coupling, with no atom moved.", "The crystal has an inversion, which with time reversal keeps every level twofold, so no band's spins are split.", "The remaining notes are on the crystal's structure and ground state.", "The gap in r²SCAN is typically 20 to 30% too narrow, by our tests."], "structure": {"cell": {"a": 6.62, "c": 18.562}, "sites": [["K", "9d", 0.5, 0, 0.5], ["Li", "3a", 0, 0, 0], ["Pb", "9e", 0.5, 0, 0], ["O", "6c", 0, 0, 0.266], ["O", "18h", 0.1617, 0.8383, 0.6076]], "relaxed_in": "r²SCAN", "starting_structure": "a calculated one from the Alexandria database"}, "values": {"r²SCAN_gap_without_the_coupling_eV": 1.58, "r²SCAN_gap_with_the_coupling_eV": 1.59, "valence_top_at": "Γ", "conduction_bottom_at": "Γ", "valence_spin_splitting_meV": 0, "valence_spin_splitting_coefficient_α_eV_Å": 0, "conduction_spin_splitting_meV": 0, "conduction_spin_splitting_coefficient_α_eV_Å": 0}, "ground_state": {"method": "r²SCAN", "program": "dft", "energy_above_hull_meV_per_atom": 27, "magnetic_order": "none"}, "notes_on_the_results": {"notes": ["Without the coupling, neither edge is a threefold level that lies clear of the other bands, so no split-off energy is given."]}, "run_times": {"this_property": ["r²SCAN+SOC single point with band energies (15 atoms, 50 k-points, with a search for the band edges over many further k-points): 13 s on 16 vCPUs (Intel Xeon)."]}}